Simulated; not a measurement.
{"formula": "AgZn2InTe4", "space_group": "I-42m", "property": "point defect", "of": {"defect": "Sr on Ag's site"}, "method": {"name": "r²SCAN+rVV10 supercell at one k-point, searched from several starting structures in PBEsol, corrected for its size, and set against HSE06's band edges", "program": "VASP 6.6.1, with our DFT code for the band edges and the permittivity, and pydefect 0.10.1 for the correction"}, "notes": ["Charges from +1 to −1 were calculated, in a supercell of 48 atoms whose images lie 11.7 Å apart. There, at one mean-value k-point, away from Γ, VASP relaxed eleven defect structures with PBEsol, and then, with r²SCAN+rVV10, the best at each charge that the defect held. A relaxation stops, often at its first step in the second functional, once it is predicted to gain under 4 meV more in the first or 8 meV in the second, and that gain is counted. One that runs out of steps may have up to 50 meV left. The size correction (after Kumagai and Oba) uses a static permittivity of 11.1 to 11.4 by axis.", "The remaining notes are on the crystal's structure and ground state.", "r²SCAN+rVV10 puts Cu's and Ag's filled d levels too high, so such a compound's gap is typically 0.6 to 1.1 eV too narrow, and can close.", "With spin–orbit coupling a gap in r²SCAN+rVV10 is usually too narrow, so it needn't be nearer the real one than the gap without."], "structure": {"cell": {"a": 6.259, "c": 12.526}, "sites": [["Ag", "2a", 0, 0, 0], ["Zn", "4d", 0, 0.5, 0.25], ["In", "2b", 0, 0, 0.5], ["Te", "8i", 0.2472, 0.2472, 0.1335]], "relaxed_in": "r²SCAN+rVV10", "starting_structure": "a calculated one from the Materials Project"}, "values": {"host_band_gap_eV": 1.53, "stable_charges": [1, -1], "transition_levels": [{"charges": "+1/-1", "above_valence_band_eV": 1.32, "below_conduction_band_eV": 0.21}], "formation_energy_with_fermi_level_at_valence_band_top_eV": {"+1": 1.1, "-1": 3.74}, "formation_energy_with_fermi_level_in_mid_gap_eV": 1.86, "growth_for_these_energies": {"favours_the_defect": "most", "chemical_potentials_from_elements_at_0_K_eV": {"Sr": -3.72, "Ag": 0.0}, "in_equilibrium_with": ["the phases into which the crystal would decompose, in its place", "elemental Ag", "solid ZnTe from the Materials Project", "solid AgInTe₂ from the Materials Project", "solid SrTe from the Materials Project", "solid ZnIn₂Te₄ from the Materials Project"]}}, "ground_state": {"method": "r²SCAN+rVV10", "program": "our DFT code", "energy_above_hull_meV_per_atom": 10, "magnetic_order": "none"}, "notes_on_the_results": {"notes": ["Aligned by the mean electrostatic potential, HSE06's valence-band top lies 0.26 eV below r²SCAN+rVV10's, and its conduction-band bottom 0.20 eV above r²SCAN+rVV10's, whose gap is 1.07 eV with the supercell's settings. These values leave out spin–orbit coupling, which narrows the ground state's gap by 0.24 eV. Unless it is said below, a deep level stays put while those edges move, so its depth changes by that edge's shift.", "The level (+1/−1) takes more than one electron at once (negative U), and there the charge 0 lies 0.20 eV higher by a hydrogen-like estimate.", "At a charge of +1, it has 4 Te at 3.07 Å, where Ag had 4 Te at 2.75 Å. At a charge of −1, it has 6 Te at 3.15 to 3.48 Å, 2 Zn at 3.31 Å and 1 In at 3.42 Å, where Ag had 4 Te at 2.75 Å (of which 1 Te is now 4.81 Å away), and lies 2.5 Å off the site, and one In atom has moved 1.9 Å off its site.", "These energies put the crystal 10 meV per atom above its competing phases of other formulas, which is within the functional's error, so it is taken as level with them, which narrows the chemical potentials' range or fixes them.", "At a charge of −1 the extra electrons spread widely from each of the search's usual starting structures that settled in PBEsol, whose conduction band lies too low. So four distorted starting structures were relaxed again at a k-point where that band lies 0.25 eV higher. The lowest structure that kept those electrons localised was relaxed in r²SCAN+rVV10 at the usual k-point, and kept them there too.", "At a charge of −1 it has moved so far that it is really an interstitial beside a vacancy. This Sr has its usual valence at a charge of +1, so at −1 the last electrons may be trapped on the host's atoms beside it. Only the nearest neighbours are listed, so longer bonds may be left out."], "on_the_method": {"known_error": "Twenty donors' levels were 0.15 eV from measured ones on average, but the seven deeper than 0.1 eV were 0.4 off and the worst 1.4; formation energies were 0.5 eV off for Schottky and Frenkel pairs, nearly all in halides, and a like calculation of neutral oxygen vacancies was 0.8 eV off."}}, "run_times": {"this_property": ["Our DFT code, r²SCAN single point, 2 runs (8 atoms): 7 s (36 k-points) and 28 s (147 k-points) on 4 vCPUs.", "Our DFT code, r²SCAN single point with band energies, 2 runs (8 atoms, 36 k-points): 11 s (bands at 10 k-points) and 14 s (bands at 39 k-points) on 4 vCPUs (Intel Xeon 6975P-C).", "Our DFT code, HSE06 single point with band energies (8 atoms, 75 k-points, bands at 3 k-points): 88 s on 16 vCPUs (AMD EPYC).", "Our DFT code, r²SCAN single point with band energies (8 atoms, 75 k-points, bands at 4 k-points): 11 s on 4 vCPUs (AMD EPYC).", "Our DFT code, r²SCAN DFPT Γ-point phonons, permittivity and Born charges with their ground state (8 atoms, 5×5×5 k-mesh, 7×7×7 k-mesh for the density and further k-points of its own for the field's response): 1.7 min on 16 vCPUs (AMD EPYC).", "pydefect, finite-size charge corrections, 17 runs: 2 to 3 s each on 4 vCPUs, summing to 38 s.", "Its runs, timed or not, include those on the perfect crystal, and any on an element, but not those behind its hull of competing phases."]}}